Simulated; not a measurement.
{"formula": "Bi3Se4", "space_group": "R-3m", "property": "relaxed structure and formation energy", "method": {"name": "r²SCAN+rVV10", "program": "dft", "known_error": "On layered crystals in our tests, it missed measured formation enthalpies by 0.08 eV per atom and volumes by 1.9% on average."}, "notes": ["A learned potential took the relaxation's first steps, and DFT finished it. No distortion of lower symmetry was looked for, except any that an order of spins or orbitals brings, so the crystal may be unstable against one.", "The values with spin–orbit coupling rest on a further run, with no atom moved. All the others leave it out. In our tests on four compounds of Pb, formation energies lay 0.12 eV per atom below measured enthalpies on average without the coupling, and 0.03 below with it.", "The hull is built from a list of measured and predicted phases of these elements, in the same method. Most of those were relaxed by a learned potential and then loosely by DFT, which in a few left the potential's cell as it was.", "Without spin–orbit coupling, which lowers free atoms of Tl, Pb, Bi and Po, the cohesive energy is too high.", "The states at the Fermi level are averaged over about 0.1 eV.", "A label such as Bi1 counts that element's sites, in the structure's order.", "The formation energy is relative to rhombohedral Bi and trigonal Se.", "Our list of phases has no other structure of this formula, so none was compared.", "The relaxed crystal is itself among the listed phases, one from the Materials Project."], "caution": "Some of these results are doubtful; see the notes after them.", "values": {"formation_energy_eV_per_atom": -0.342, "energy_above_hull_meV_per_atom": 76, "cohesive_energy_eV_per_atom": 2.98, "band_gap_eV": 0.0, "states_at_fermi_level_per_eV_per_atom": 0.37, "unenhanced_sommerfeld_coefficient_mJ_per_K2_per_mol_of_atoms": 0.88, "density_g_per_cm3": 7.69, "volume_Å3_per_atom": 29.08, "magnetic_order": "none", "formation_energy_with_spin_orbit_eV_per_atom": -0.289, "band_gap_with_spin_orbit_eV": 0.0, "states_at_fermi_level_with_spin_orbit_per_eV_per_atom": 0.36, "dimensions_of_bonding": 2, "is_polar": false, "nearest_neighbours_Å": {"Bi–Se": 2.85}, "neighbours": {"Bi1": "6 Se at 2.97 Å [BiSe₆ octahedron, angles 87 to 93°]", "Bi2": "6 Se (3 at 2.85 and 3 at 3.17 Å)", "Se1": "3 Bi at 2.85 Å", "Se2": "6 Bi (3 at 2.97 and 3 at 3.17 Å)"}, "lowest_mixture_of_other_formulas": [{"formula": "Bi2Se3", "space_group": "R-3m", "share_of_atoms": 0.952, "formation_energy_eV_per_atom": -0.439, "structure_is_from": "the Materials Project"}, {"formula": "Bi", "share_of_atoms": 0.048}], "energy_above_that_mixture_meV_per_atom": 76}, "measured": ["Measured: formation enthalpy -204.5 kJ/mol (powder, 298 K, EMF of concentration cells).", "Measured: formation enthalpy -0.3028 eV/atom (powder, 298 K, EMF of concentration cells).", "Measured: volume 29.67 Å³/atom (diffraction)."], "structure": {"cell": {"a": 4.324, "c": 37.704}, "sites": [["Bi", "3a", 0, 0, 0], ["Bi", "6c", 0, 0, 0.4281], ["Se", "6c", 0, 0, 0.1313], ["Se", "6c", 0, 0, 0.2905]], "relaxed_in": "r²SCAN+rVV10", "before_relaxation": {"source": "a calculated one from the Materials Project", "space_group": "R-3m", "cell": {"a": 4.332, "c": 38.983}, "sites": [["Bi", "3a", 0, 0, 0], ["Bi", "6c", 0, 0, 0.4262], ["Se", "6c", 0, 0, 0.1281], ["Se", "6c", 0, 0, 0.2916]]}}, "notes_on_the_results": {"notes": ["In a separate calculation of its elastic constants at 0 K, a strain lowered the structure's energy, so it came out mechanically unstable. These values are for it undistorted.", "The strongest bonds, judged by their lengths, form layers, and the shortest contact between those is Se–Se at 3.65 Å.", "No lower state came from starting with parallel or opposed spins."]}, "run_times": {"relaxation_and_ground_state": ["r²SCAN+rVV10 single point, 6 runs (7 atoms): from 6 s (200 k-points, light settings) to 26 s (64 k-points, spin-polarised) on 4 vCPUs (AMD EPYC), summing to 85 s.", "r²SCAN+rVV10 single point, 3 runs (14 atoms, spin-polarised, light settings): from 27 s (100 k-points) to 44 s (98 k-points) on 16 vCPUs (Intel Xeon), summing to 98 s.", "r²SCAN+rVV10 relaxation, 2 runs (7 atoms, 9 steps): 35 s (432 k-points) and 40 s (196 k-points) on 16 vCPUs (AMD EPYC).", "r²SCAN+rVV10 single point with band energies (7 atoms, 338 k-points, bands at 111 k-points): 10 s on 16 vCPUs (AMD EPYC).", "r²SCAN+rVV10 single point with density of states (7 atoms, 98 k-points, 784-point k-mesh for the density of states): 15 s on 4 vCPUs (AMD EPYC).", "r²SCAN+rVV10+SOC single point with density of states (7 atoms, 98 k-points, 784-point k-mesh for the density of states): 73 s on 16 vCPUs (Intel Xeon).", "Together these used 75 vCPU-minutes."]}}